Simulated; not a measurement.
{"formula": "Mg6PtAu12", "space_group": "R-3", "property": "plasma frequency and Fermi velocity", "method": {"name": "r²SCAN", "program": "The DFT code and BoltzTraP2 26.3.1", "known_error": "In our tests on 28 metals, its plasma frequencies missed the measured ones by 13% in the median and were mostly too high, most of all in the magnets Fe and FeSn, at 1.7 and 2.6 times the measured."}, "notes": ["BoltzTraP2 interpolated the bands from 2300 irreducible k-points. The sums over the Fermi surface are at 300 K, without spin–orbit coupling. The plasma frequency is Drude's, unscreened. All electrons are taken to have one mean free path λ, which isn't calculated. Correlations that make electrons heavier are left out."], "values": {"plasma_frequency_eV": 4.92, "rms_fermi_velocity_1e5_m_per_s": 7.84, "resistivity_times_mean_free_path_1e-16_ohm_m2": 16.7, "lowest_plasma_frequency_eV": 4.55, "highest_plasma_frequency_eV": 5.59, "resistivity_times_mean_free_path_along_best_axis_1e-16_ohm_m2": 13.0, "resistivity_times_mean_free_path_along_worst_axis_1e-16_ohm_m2": 19.5}, "structure": {"cell": {"a": 9.95, "c": 11.833}, "sites": [["Mg", "18f", 0.0237, 0.4289, 0.7108], ["Pt", "3a", 0, 0, 0], ["Au", "18f", 0.0328, 0.1848, 0.8158], ["Au", "18f", 0.0534, 0.8438, 0.41]], "relaxed_in": "r²SCAN", "starting_structure": "a calculated one from the Alexandria database"}, "ground_state": {"method": "r²SCAN", "program": "dft", "energy_above_hull_meV_per_atom": 60, "magnetic_order": "none"}, "notes_on_the_results": {"notes": ["The plasma frequency is 4.55 eV in the ab plane and 5.59 along c, with a root mean square of 4.92. On their own k-mesh, these sums have 0.27 states per eV and atom at the Fermi level.", "The resistivity times λ is 19.5 × 10⁻¹⁶ Ω m² in the ab plane and 13.0 along c, with a harmonic mean of 16.7."]}, "run_times": {"this_property": ["r²SCAN single point with band energies, 13 runs (19 atoms, 128 k-points): from 40 s (bands at 46 k-points) to 2.2 min (bands at 575 k-points) on 16 vCPUs (Intel Xeon), summing to 17 min.", "BoltzTraP2, band interpolation and Boltzmann transport, 5 runs (19 atoms, 7 bands): from 6 s (46 irreducible k-points) to 42 s (2,300 irreducible k-points) on 4 vCPUs (AMD EPYC), summing to 72 s.", "Together these used 4.7 vCPU-hours."]}}